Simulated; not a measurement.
{"formula": "Ti2FePtSb2", "space_group": "I-42d", "property": "point defect", "of": {"defect": "Pt vacancy"}, "method": {"name": "DD-RSH-CAM supercell at one k-point, with the atoms held where r²SCAN left them after a search in PBEsol, and corrected for its size", "program": "VASP 6.6.1, with our DFT code for the band gap and the permittivities, and pydefect 0.10.1 for the correction"}, "notes": ["Charges from +2 to −4 were calculated, in a supercell of 60 atoms whose images lie 11.3 Å apart. There, at one mean-value k-point, away from Γ, VASP relaxed 16 defect structures with PBEsol, and then, with r²SCAN, the best at each charge that the defect held. A relaxation stops, often at its first step in the second functional, once it is predicted to gain under 4 meV more in the first or 8 meV in the second, and that gain is counted. One that runs out of steps may have up to 50 meV left. The size correction (after Kumagai and Oba) uses a static permittivity of 32 to 34 by axis.", "Each charge's spin was chosen at a k-point that splits degenerate levels, and in PBEsol unless another came close there, so a higher one may be the true one."], "caution": "Some of these results are doubtful; see the notes after them.", "structure": {"cell": {"a": 6.056, "c": 11.966}, "sites": [["Ti", "8d", 0.2374, 0.25, 0.125], ["Fe", "4a", 0, 0, 0], ["Pt", "4b", 0, 0, 0.5], ["Sb", "8d", 0.769, 0.25, 0.125]], "relaxed_in": "r²SCAN", "starting_structure": "a calculated one from the Open Quantum Materials Database"}, "values": {"host_band_gap_eV": 1.36, "stable_charges": null, "transition_levels": [{"charges": "0/-1", "above_valence_band_eV": null, "below_conduction_band_eV": null}, {"charges": "-1/-2", "above_valence_band_eV": null, "below_conduction_band_eV": null}]}, "ground_state": {"method": "r²SCAN", "program": "our DFT code", "energy_above_hull_meV_per_atom": 0, "magnetic_order": "none"}, "notes_on_the_results": {"notes": ["VASP then ran DD-RSH-CAM on five of the defect's structures and on the perfect cell, with the atoms held. Those are the states that were stable in r²SCAN or might become so, and the hybrid hasn't tested any other charge. The valence-band top is the perfect cell's highest level, moved by r²SCAN's step from its k-point to the true top, and the gap of 1.4 eV is DD-RSH-CAM's by our DFT code. These values leave out spin–orbit coupling, which narrows the ground state's gap by 0.05 eV. DD-RSH-CAM's share of exact exchange falls from 100% at short range to 5% at long range, which is the inverse of the crystal's electronic permittivity, and is half way between at 0.3 Å. Where a band edge is made of d levels whose shell isn't full, DD-RSH-CAM's gap can be far too wide: by 1 to 3 eV in the monoxides from MnO to NiO (Liu et al., 2020, J. Phys.: Condens. Matter 32, 015502). In our tests it is 0.7 eV too wide in TiO₂, whose shell is empty, and in LiCoO₂, whose cobalt has no moment, it is 6.5 eV where HSE06 gives 4.2.", "A charge of −3 isn't counted, since its last carriers may belong to the host, and stay near the defect only in so small a cell. But it may be a real state of the defect.", "As the Fermi level rises through the gap, the defect's charge seems to go from 0 to −1, then −2, then −3. (0/−1) isn't settled: at a charge of 0, a further hole may well be held like the one before it, but this method can't show by how much. (−1/−2) isn't settled: at a charge of −1, a further hole may well be held like the one before it, but this method can't show by how much. (−2/−3) isn't settled, and came out 1.01 eV above the valence-band top and 0.36 eV below the conduction-band bottom. It isn't known whether the defect can turn positive.", "Counting from the valence-band top, the study from r²SCAN's energies, in HSE06's gap of 1.6 eV, has (0/−2) at 1.23 eV. That puts (0/−2) 0.37 eV below HSE06's conduction-band bottom.", "At a charge of −2, with two unpaired electrons, its 4 nearest Ti (at first 2.66 Å away) move about 0.15 Å inwards, and its 4 nearest Sb (at first 2.68 Å away) move about 0.1 Å inwards. At a charge of −3, with one unpaired electron, its 4 nearest Ti (at first 2.66 Å away) move about 0.2 Å inwards, and its 4 nearest Sb (at first 2.68 Å away) move about 0.15 Å inwards.", "In DD-RSH-CAM some of the charge is in a band at a charge of −1, so that state is left out.", "At a charge of −3, DD-RSH-CAM leaves a force of 1.0 eV/Å, net of any in the perfect cell, on an atom, so that state might gain up to some tenths of an eV by relaxing.", "At a charge of −2 and −3 the host's own atoms have taken moments in the hybrid, which the runs without spin lack. That can make it far too stable, so these levels and energies can't be trusted. This method has missed carriers that trap themselves on low-spin Co in its oxides, so it may miss one on Fe and Pt here, and a level near a band edge may in truth be deeper.", "These further numbers aren't settled. A state at a charge of −1 isn't counted, since some of the charge is in a band. If it is counted, then by DD-RSH-CAM's own states, at 0, −1, −2, −3 and −4, (0/−1) lies 22.30 eV inside the valence band, and (−1/−2) lies 0.89 eV inside the valence band. A level so far inside a band says little of the defect, since one of its two states is then far from the lowest at its charge. The energy of so spread an electron depends on the cell. At its one k-point, the perfect crystal's lowest empty level lies 0.00 eV above the conduction-band bottom, and the electron gains up to 0.10 eV by exchange with itself.", "The remaining notes are on the crystal's structure and ground state.", "Without spin–orbit coupling, a narrow gap in r²SCAN of a compound of Sb, Te, Hg or Tl can be too wide as well as too narrow."], "on_the_method": {"known_error": "This sort of defect wasn't checked systematically, but donors' levels deeper than 0.1 eV were 0.4 eV from measured ones on average, and anion vacancies' 0.2 eV."}}, "run_times": {"this_property": ["Our DFT code, r²SCAN DFPT permittivity and Born charges with their ground state (12 atoms, 5×5×5 k-mesh, further k-points of its own for the field's response): 31 s on 16 vCPUs (AMD EPYC).", "Our DFT code, RPA@r²SCAN dielectric matrix at one q-point with its ground state (12 atoms, 4 k-points, 915 empty bands, 150 eV screening cutoff): 17 s on 16 vCPUs (AMD EPYC).", "Our DFT code, DD-RSH-CAM single point (12 atoms, 75 k-points): 82 s on 16 vCPUs (AMD EPYC).", "Our DFT code, DD-RSH-CAM's screened stand-in single point with band energies (12 atoms, 75 k-points, bands at 4 k-points): 2.0 min on 16 vCPUs (AMD EPYC).", "Our DFT code, r²SCAN single point (12 atoms, 75 k-points): 9 s on 4 vCPUs (AMD EPYC).", "Our DFT code, HSE06 single point with band energies (12 atoms, 75 k-points, bands at 4 k-points): 1.8 min on 16 vCPUs (AMD EPYC).", "Our DFT code, r²SCAN single point with band energies (12 atoms, 5×5×5 k-mesh, bands at 4 k-points): 9 s on 4 vCPUs (AMD EPYC).", "Our DFT code, r²SCAN DFPT Γ-point phonons, permittivity and Born charges with their ground state (12 atoms, 5×5×5 k-mesh, further k-points of its own for the field's response): 55 s on 16 vCPUs (AMD EPYC).", "pydefect, finite-size charge corrections, 23 runs: 2 to 3 s each on 4 vCPUs (AMD EPYC), summing to 50 s.", "Its runs, timed or not, include those on the perfect crystal, and the semilocal search for the defect's structures."]}}